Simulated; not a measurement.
{"formula": "Y2Ag", "space_group": "P4/mmm", "property": "plasma frequency and Fermi velocity", "method": {"name": "r²SCAN", "program": "The DFT code and BoltzTraP2 26.3.1", "known_error": "In our tests on 28 metals, its plasma frequencies missed the measured ones by 13% in the median and were mostly too high, most of all in the magnets Fe and FeSn, at 1.7 and 2.6 times the measured."}, "notes": ["BoltzTraP2 interpolated the bands from 198 irreducible k-points. The sums over the Fermi surface are at 300 K, without spin–orbit coupling. The plasma frequency is Drude's, unscreened. All electrons are taken to have one mean free path λ, which isn't calculated. Correlations that make electrons heavier are left out.", "These are the figures of the magnetic order that is given, and can change much with that order.", "The remaining notes are on the crystal's structure and ground state.", "r²SCAN can give a metal moments that are too large, or that the real one lacks, and can choose the wrong order."], "caution": "The crystal's structure or ground state is in some doubt; see the notes after the results.", "structure": {"cell": {"a": 3.637, "c": 12.376}, "sites": [["Y", "1a", 0, 0, 0], ["Y", "1d", 0.5, 0.5, 0.5], ["Y", "2g", 0, 0, 0.2912], ["Ag", "2h", 0.5, 0.5, 0.1484]], "relaxed_in": "r²SCAN", "starting_structure": "a calculated one from the Alexandria database"}, "values": {"plasma_frequency_eV": 3.01, "rms_fermi_velocity_1e5_m_per_s": 3.66, "resistivity_times_mean_free_path_1e-16_ohm_m2": 21.7, "lowest_plasma_frequency_eV": 1.32, "highest_plasma_frequency_eV": 3.57, "resistivity_times_mean_free_path_along_best_axis_1e-16_ohm_m2": 15.6, "resistivity_times_mean_free_path_along_worst_axis_1e-16_ohm_m2": 95.1}, "ground_state": {"method": "r²SCAN", "program": "dft", "energy_above_hull_meV_per_atom": 29, "magnetic_order": "antiferromagnetic"}, "notes_on_the_results": {"notes": ["The plasma frequency is 3.57 eV in the ab plane and 1.32 along c, with a root mean square of 3.01. On their own k-mesh, these sums have 0.71 states per eV and atom at the Fermi level.", "The resistivity times λ is 15.6 × 10⁻¹⁶ Ω m² in the ab plane and 95.1 along c, with a harmonic mean of 21.7.", "The remaining notes are on the crystal's structure and ground state.", "The crystal lies 29 meV per atom above another structure of this formula, one built by analogy with a form of Y₂Au, in space group Pnma."]}, "run_times": {"this_property": ["r²SCAN single point with band energies, 5 runs (12 atoms, 256 k-points, spin-polarised): from 28 s (bands at 198 k-points) to 59 s (bands at 84 k-points) on 16 vCPUs, summing to 3.5 min.", "BoltzTraP2, band interpolation and Boltzmann transport, 3 runs (12 atoms, 24 bands): from 5 s (84 irreducible k-points) to 6 s (198 irreducible k-points) on 4 vCPUs (AMD EPYC), summing to 17 s.", "Together these used 56 vCPU-minutes."]}}